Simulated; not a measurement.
{"formula": "Zr3Rh2PdZn3", "space_group": "P-62m", "property": "optical response and colour of a metal", "method": {"name": "r²SCAN", "program": "dft", "known_error": "In our tests on 21 metals, its reflectance near 633 nm missed the measured one by 4 percentage points in the median, but by 19 to 28 in copper, TiN and AuAl₂, and in an earlier test by 38 in VN."}, "notes": ["The spectrum is that of independent particles, without local fields or spin–orbit coupling. The free electrons' damping isn't calculated, but taken as 0.1 eV. The transitions between bands are smeared by 0.1 eV, and their lifetimes, which would smooth peaks and dips, are left out.", "A reflectance is a flat surface's at normal incidence, and the colour is that of its mirror reflection in daylight. They and ε are means over polarisations. The film is free-standing and has that mean ε, and the sunlight is AM1.5G. The sphere is far smaller than the wavelength, and a value for a range is a mean over photon energy. The dip is the lowest clear local minimum from 390 to 750 nm, and its place is only rough.", "The lowest plasmon is taken as the first energy at which ε₁ rises through zero with an ε₂ under 2, or under 5 if that zero is sharp. The strongest peak of energy loss can lie far higher. Over 8 eV ε₁ often grazes zero, so the plasmon can be many eV wide, and another zero could have counted. Its energy hasn't been tested against measurement."], "structure": {"cell": {"a": 7.17, "c": 3.416}, "sites": [["Zr", "3f", 0.407, 0, 0], ["Rh", "2d", "1/3", "2/3", 0.5], ["Pd", "1a", 0, 0, 0], ["Zn", "3g", 0.7342, 0, 0.5]], "relaxed_in": "r²SCAN", "starting_structure": "a calculated one from the Open Quantum Materials Database"}, "values": {"unscreened_plasma_energy_of_free_electrons_eV": 3.41, "least_unscreened_plasma_energy_over_polarisations_eV": 2.88, "polarisation_of_plasmon_and_onset": "along c", "lowest_plasmon_eV": 13.47, "interband_onset_eV": null, "reflectance_percent": {"450 nm": 52, "550 nm": 54, "633 nm": 52, "650 nm": 53}, "permittivity_at_633_nm": {"ε1": 2.9, "ε2": 20}, "dip_in_reflectance": {"wavelength_nm": 610, "reflectance_percent": 52}, "interband_ε2": {"0.5 eV": 116, "0.75 eV": 57, "1 eV": 43, "1.25 eV": 23, "1.5 eV": 24, "2 eV": 20, "3 eV": 15, "5 eV": 8.8}, "colour_CIELAB": {"L*": 78, "a*": -3, "b*": 1, "C*": 4}, "sunlight_absorbed_by_an_opaque_piece_percent": 40, "daylight_through_a_10_nm_film_percent": 21, "width_of_hyperbolic_range_eV": 0.0, "absorption_of_a_small_sphere_in_water_um2_per_um3": {"400 to 700 nm": 14, "700 to 1350 nm": 5.5}, "mean_interband_ε2_from_800_to_2500_nm": 47}, "ground_state": {"method": "r²SCAN", "program": "dft", "energy_above_hull_meV_per_atom": 8, "magnetic_order": "none"}, "notes_on_the_results": {"notes": ["The free electrons' plasma energy is 3.41 eV (2.9 across c and 4.3 along c). The plasmon is given for light polarised along c, where the crystal conducts best. That polarisation's ε₁ first rises through zero at 2.08 eV, but with an ε₂ of 15 that is too damped to count as a plasmon. The lowest zero that is sharp, or has little loss, is the plasmon at 13.47 eV.", "For light polarised along c, the ε₂ of the transitions between bands is already over 1 at 0.3 eV, the lowest energy that is looked at, so no onset is given. A clear window, in which it stays under 1 just above the plasmon, is looked for only where the plasmon lies under 5 eV.", "At 633 nm, by axis, ε is 5.9 + 22i across c and −3.1 + 15i along c.", "The absorption of a small sphere of it in water has no strong, clear peak between 0.5 and 5 eV, but rises to 57 μm² per μm³ by 5 eV. The sphere's plasmon needs ε₁ near −3.5 and a small ε₂.", "From 2.72 eV to 3.32 eV, ε₁ is negative for one polarisation and positive for another, and that is the widest of several such stretches. But to count as hyperbolic it has to be larger in size than ε₂ in both, and no such range is 0.05 eV wide. Within that stretch it comes nearest at 2.92 eV, where ε is −2.0 + 16i across c and 1.9 + 15i along c."]}, "run_times": {"this_property": ["r²SCAN single point with independent-particle optics (9 atoms, 468 k-points, 140 bands, k·p interpolation between the k-points): 80 s on 4 vCPUs (AMD EPYC)."]}}